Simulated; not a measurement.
{"material": "amorphous SiO₂/largely crystalline HfO₂ with an oxide layer of 50% Dy and 50% Sr", "family": "dipole layers between amorphous silica and largely crystalline hafnia", "design": {"dopant": "Dy", "codopant": "Sr", "share": 50}, "added_cations_1e14_per_cm2": {"Dy": 3.63, "Sr": 3.63}, "method": "Learned potentials made this structure. NEP89 quenched the two films, and PET-MAD relaxed them, and then, with every mass set to 25 u, melted the middle of the stack at 5000 K, held it at 3200 K for 4.5 ps, cooled it to 1400 K in 9 ps and then to 100 K, and relaxed it. r²SCAN in our DFT code at 500 eV (PAW, Γ point, dipole correction) then relaxed it for up to 12 steps, towards 0.12 eV/Å. Atoms tagged 0 stayed where the potentials put them, and those tagged 2 moved as one body. The undoped stacks' and crystalline oxides' values were calculated beforehand in our DFT code, with the same PAW files. A threshold shift is the vacuum step of a blank, which is the same stack with a layer of HfO₂, less this stack's. The learned potential is poor for open 4f shells, so it melted Y in place of Dy, and only the DFT relaxation tells the two apart. There Dy is trivalent, with its 4f electrons held in the core, so their levels are left out of the gap.", "check_against_measurements": "This method missed its check: for six elements, differences between mean shifts were 0.32 V off, where 0.25 was allowed and predicting no change gives 0.44. That supports a large change's direction, and not its size. The other quantities are unchecked. Measured with Dy alone, in other stacks: about −0.25 V from a 1 nm cap, of which an unknown share reached the interface (Van Elshocht et al., Journal of Vacuum Science and Technology B 27, 209, 2009). Measured with Sr alone, in other stacks: the most negative of five caps of unknown dose (Kirsch et al., Applied Physics Letters, 2008), whose shifts were 0.25 to 0.6 V in size (Sivasubramani et al., VLSI Symposium 2007).", "limits": "There is no silicon channel, gate metal or fixed charge, and the layer was put at the interface by hand. The potentials have no explicit long-range electrostatics. PET-MAD's energies favour large dipoles more than r²SCAN's do, so it probably exaggerates differences between layers. The slab's free faces can set its gap. The melt's height is fixed by an assumed volume for each oxide, which the added thickness mostly repeats.", "note": "This is one small glass. Its step scatters from glass to glass by 0.6 to 1.2 V, depending on the layer, so only the mean of many is a prediction. A state's shares are as our DFT code divides it among the atoms, and another division would give other shares.", "caution": "Some of these results are doubtful; see the notes after them.", "zero_of_the_shifts": "The blank only adds HfO₂ to HfO₂, which should shift nothing, yet its vacuum step lies 0.26 ± 0.05 V from that of the stack with no layer, for an unknown cause. So the zero of these shifts is unsure by about that much, and those from the blank were mostly more negative than the measured ones.", "threshold_shift_of_all_cells_V": {"mean": -0.905, "standard_error": 0.085, "cells": 127, "mean_from_the_stack_with_no_layer": -0.65}, "r2SCAN": {"vacuum_step_hafnia_less_silica_eV": 0.142, "slab_gap_eV": 3.876, "highest_filled_state_shares": {"O": 0.93, "Si": 0.0, "Hf": 0.02, "Dy": 0.01, "Sr": 0.04}, "lowest_empty_state_shares": {"O": 0.67, "Si": 0.31, "Hf": 0.0, "Dy": 0.01, "Sr": 0.02}, "threshold_shift_V": -1.691, "largest_force_left_eV_per_angstrom": 0.107, "dopants": {"Dy": {"effective_coordination_number": 5.01, "oxygen_bond_angstrom": 2.255, "share_of_its_oxygens_on_Si": 0.39, "share_of_its_oxygens_on_Hf": 0.61}, "Sr": {"effective_coordination_number": 4.83, "oxygen_bond_angstrom": 2.492, "share_of_its_oxygens_on_Si": 0.78, "share_of_its_oxygens_on_Hf": 0.39}}, "Si_O_Si_bridges": 42, "oxygens_on_one_Si": 12, "O_O_bonds": 0}, "structure_from_the_learned_potentials": {"cell_angstrom": [10.5, 10.5, 29.0], "elements": "O O Si O O O O O O O Si O O O Si Si O O Si Si O O Si Si O O Si O Si Si O Si Si Si Si Si O Si Si O Si O Si O O O O O Si O O O O O O Si O O O O O O O Si O O Si O O O O O Hf O O Hf O O O O O Hf Hf Hf O Hf O O O O Hf O O O Hf O O Hf Hf O O O O O O O Hf O O O Hf Hf Hf O O O O O O O O Hf O O O Hf Hf Hf O Hf O Hf O O Hf O O O O Hf Hf Hf O O O O Dy Dy Sr O Sr O O Sr O O Sr O Dy O Dy O", "tags": "010111010010110100001001011111000111000000000101000011110111110111111000211212212211112222212211112211211212211121122121221121121222211211221221111111111111111111", "positions_angstrom": [[8.918, 8.432, 8.384], [4.809, 3.636, 13.812], [9.775, 1.052, 7.15], [8.041, 10.222, 10.166], [9.818, 8.24, 10.847], [5.619, 0.516, 11.049], [4.837, 8.443, 7.982], [2.378, 4.104, 14.677], [6.283, 1.078, 8.598], [0.777, 1.049, 6.563], [5.931, 7.325, 11.198], [5.702, 6.305, 5.554], [0.807, 0.321, 11.036], [8.387, 4.252, 11.741], [7.134, 6.383, 6.426], [1.657, 10.251, 12.272], [3.78, 4.45, 5.299], [2.109, 9.531, 5.438], [1.842, 8.138, 6.28], [5.511, 2.351, 7.952], [1.401, 8.662, 12.399], [2.535, 3.349, 7.252], [4.111, 5.93, 5.949], [8.625, 3.381, 10.433], [6.579, 3.515, 7.73], [3.274, 10.48, 12.201], [0.412, 1.442, 9.966], [5.019, 6.605, 10.008], [0.289, 7.47, 11.956], [8.556, 8.668, 9.949], [4.159, 5.885, 7.573], [8.142, 3.76, 7.452], [2.794, 3.078, 8.822], [1.046, 0.037, 15.13], [2.043, 4.933, 11.41], [3.697, 4.792, 14.025], [8.94, 2.442, 6.851], [2.239, 0.499, 6.136], [9.228, 8.556, 6.794], [8.087, 7.658, 6.024], [5.133, 6.892, 8.417], [8.111, 5.044, 6.426], [3.501, 2.99, 5.988], [4.367, 2.756, 9.021], [4.866, 2.257, 6.478], [9.997, 2.552, 10.699], [2.849, 6.98, 5.631], [8.022, 1.031, 15.802], [3.508, 9.333, 8.311], [3.264, 0.193, 7.417], [6.653, 6.576, 7.968], [2.259, 8.384, 7.848], [7.242, 7.852, 10.419], [3.352, 5.288, 12.403], [6.246, 6.369, 12.401], [4.412, 9.965, 11.202], [0.204, 7.961, 6.336], [2.567, 4.327, 9.916], [7.36, 2.32, 10.501], [9.679, 3.731, 15.341], [5.01, 8.572, 11.768], [1.366, 0.593, 13.629], [8.663, 4.085, 8.962], [6.887, 0.828, 10.082], [3.578, 9.735, 9.84], [1.213, 6.338, 11.185], [8.676, 0.314, 14.495], [1.803, 1.921, 9.318], [1.175, 3.851, 12.166], [9.102, 10.183, 6.541], [2.8, 1.732, 5.205], [9.939, 0.973, 8.77], [10.288, 8.012, 23.368], [5.136, 10.167, 20.134], [8.606, 10.294, 20.122], [6.787, 2.764, 23.37], [5.601, 1.582, 16.664], [1.54, 4.057, 23.742], [3.288, 1.288, 21.981], [5.826, 8.126, 15.842], [10.286, 9.263, 21.784], [3.288, 2.762, 23.368], [6.248, 10.109, 15.829], [10.329, 9.057, 19.703], [7.05, 4.87, 17.766], [8.53, 6.413, 18.332], [8.538, 1.618, 23.795], [3.288, 6.539, 21.983], [6.789, 6.538, 21.982], [8.536, 9.307, 23.742], [8.538, 5.426, 22.27], [8.668, 7.789, 19.895], [10.289, 6.541, 21.979], [1.537, 1.616, 23.793], [0.13, 8.211, 16.506], [8.837, 7.3, 16.462], [10.478, 7.407, 18.413], [10.381, 3.825, 19.661], [3.288, 8.012, 23.369], [5.037, 1.616, 23.794], [3.598, 7.999, 18.3], [9.126, 1.318, 13.358], [10.287, 1.29, 21.982], [4.816, 2.771, 19.577], [7.203, 2.327, 18.884], [5.038, 6.866, 23.794], [5.493, 1.174, 18.532], [6.787, 9.262, 21.786], [10.287, 4.013, 21.788], [4.665, 10.39, 14.801], [6.569, 4.08, 19.645], [1.381, 1.321, 18.282], [6.789, 8.011, 23.369], [0.323, 9.829, 17.838], [6.639, 7.321, 18.62], [5.034, 4.057, 23.743], [8.534, 4.058, 23.744], [6.594, 10.008, 17.969], [6.788, 1.289, 21.982], [3.371, 0.521, 18.33], [8.54, 6.866, 23.795], [5.038, 0.176, 22.269], [4.978, 5.215, 20.168], [1.445, 0.061, 20.089], [3.287, 4.012, 21.784], [3.178, 3.903, 19.504], [7.037, 9.024, 19.675], [1.536, 0.177, 22.267], [1.546, 2.671, 19.962], [5.037, 5.427, 22.27], [5.037, 9.306, 23.743], [8.536, 0.178, 22.269], [6.787, 4.011, 21.786], [10.034, 2.283, 18.348], [3.208, 9.467, 19.64], [1.536, 9.307, 23.74], [1.312, 1.259, 16.122], [8.492, 4.948, 20.092], [3.288, 9.261, 21.785], [10.288, 2.762, 23.37], [1.987, 6.731, 18.576], [1.537, 5.427, 22.27], [1.536, 6.866, 23.794], [1.77, 9.141, 15.474], [1.414, 6.651, 16.564], [9.987, 6.965, 13.223], [5.115, 6.59, 17.202], [9.908, 3.332, 13.197], [3.69, 1.992, 15.31], [4.218, 5.994, 14.985], [3.772, 8.268, 14.248], [2.33, 3.066, 17.671], [9.99, 9.944, 15.089], [5.707, 4.107, 11.725], [7.564, 9.661, 14.219], [1.484, 5.25, 20.012], [7.784, 7.202, 14.201], [1.696, 8.088, 20.046], [1.062, 4.397, 16.311], [9.99, 4.866, 17.98], [8.351, 2.862, 16.978], [3.366, 5.344, 18.066]]}, "structure_after_r2SCAN": {"cell_angstrom": [10.5, 10.5, 29.0], "elements": "O O Si O O O O O O O Si O O O Si Si O O Si Si O O Si Si O O Si O Si Si O Si Si Si Si Si O Si Si O Si O Si O O O O O Si O O O O O O Si O O O O O O O Si O O Si O O O O O Hf O O Hf O O O O O Hf Hf Hf O Hf O O O O Hf O O O Hf O O Hf Hf O O O O O O O Hf O O O Hf Hf Hf O O O O O O O O Hf O O O Hf Hf Hf O Hf O Hf O O Hf O O O O Hf Hf Hf O O O O Dy Dy Sr O Sr O O Sr O O Sr O Dy O Dy O", "tags": "010111010010110100001001011111000111000000000101000011110111110111111000211212212211112222212211112211211212211121122121221121121222211211221221111111111111111111", "positions_angstrom": [[8.918, 8.432, 8.384], [4.706, 3.466, 13.595], [9.775, 1.052, 7.15], [8.045, 10.236, 10.148], [9.761, 8.206, 10.853], [5.621, 0.506, 11.055], [4.837, 8.443, 7.982], [2.278, 3.912, 14.49], [6.283, 1.078, 8.598], [0.777, 1.049, 6.563], [5.874, 7.343, 11.18], [5.702, 6.305, 5.554], [0.756, 0.254, 10.958], [8.414, 4.251, 11.747], [7.134, 6.383, 6.426], [1.622, 10.22, 12.195], [3.78, 4.45, 5.299], [2.109, 9.531, 5.438], [1.842, 8.138, 6.28], [5.511, 2.351, 7.952], [1.451, 8.617, 12.278], [2.535, 3.349, 7.252], [4.111, 5.93, 5.949], [8.624, 3.382, 10.436], [6.579, 3.515, 7.73], [3.206, 10.594, 12.116], [0.409, 1.441, 9.956], [4.984, 6.598, 9.995], [0.276, 7.451, 11.932], [8.524, 8.673, 9.946], [4.159, 5.885, 7.573], [8.142, 3.76, 7.452], [2.794, 3.078, 8.822], [0.858, -0.084, 15.026], [2.011, 4.908, 11.338], [3.618, 4.62, 13.91], [8.94, 2.442, 6.851], [2.239, 0.499, 6.136], [9.228, 8.556, 6.794], [8.087, 7.658, 6.024], [5.133, 6.892, 8.417], [8.111, 5.044, 6.426], [3.501, 2.99, 5.988], [4.367, 2.756, 9.021], [4.866, 2.257, 6.478], [9.97, 2.522, 10.684], [2.849, 6.98, 5.631], [7.81, 1.026, 15.625], [3.508, 9.333, 8.311], [3.264, 0.193, 7.417], [6.653, 6.576, 7.968], [2.259, 8.384, 7.848], [7.172, 7.897, 10.391], [3.289, 5.29, 12.354], [6.192, 6.342, 12.343], [4.385, 9.989, 11.218], [0.204, 7.961, 6.336], [2.574, 4.367, 9.841], [7.347, 2.335, 10.485], [9.736, 3.601, 15.226], [4.929, 8.563, 11.756], [1.231, 0.523, 13.544], [8.663, 4.085, 8.962], [6.882, 0.833, 10.09], [3.588, 9.743, 9.831], [1.134, 6.288, 11.139], [8.506, 0.282, 14.365], [1.809, 1.927, 9.334], [1.2, 3.746, 12.015], [9.102, 10.183, 6.541], [2.8, 1.732, 5.205], [9.939, 0.973, 8.77], [10.167, 7.824, 23.184], [5.024, 9.99, 19.939], [8.491, 10.125, 19.93], [6.667, 2.576, 23.187], [5.25, 1.27, 16.427], [1.42, 3.87, 23.559], [3.167, 1.101, 21.797], [5.695, 7.952, 15.687], [10.166, 9.076, 21.601], [3.167, 2.575, 23.185], [6.062, 9.942, 15.62], [10.203, 8.874, 19.532], [6.94, 4.722, 17.595], [8.411, 6.243, 18.191], [8.417, 1.431, 23.611], [3.167, 6.352, 21.799], [6.668, 6.351, 21.799], [8.416, 9.12, 23.559], [8.418, 5.239, 22.086], [8.553, 7.616, 19.737], [10.168, 6.354, 21.795], [1.416, 1.429, 23.609], [0.002, 8.036, 16.34], [8.711, 7.134, 16.316], [10.365, 7.218, 18.237], [10.285, 3.648, 19.508], [3.167, 7.825, 23.186], [4.917, 1.429, 23.61], [3.512, 7.798, 18.158], [9.014, 1.265, 13.226], [10.167, 1.102, 21.798], [4.698, 2.569, 19.416], [7.029, 2.167, 18.577], [4.918, 6.679, 23.611], [5.332, 0.976, 18.31], [6.666, 9.075, 21.602], [10.166, 3.826, 21.604], [4.534, 10.112, 14.475], [6.443, 3.867, 19.462], [1.268, 1.134, 18.159], [6.668, 7.824, 23.186], [0.202, 9.647, 17.663], [6.544, 7.172, 18.45], [4.913, 3.87, 23.559], [8.414, 3.871, 23.561], [6.479, 9.851, 17.766], [6.667, 1.102, 21.799], [3.217, 0.305, 18.183], [8.42, 6.679, 23.611], [4.917, -0.011, 22.086], [4.862, 5.037, 19.944], [1.311, -0.13, 19.923], [3.167, 3.825, 21.601], [3.073, 3.715, 19.337], [6.92, 8.881, 19.489], [1.416, -0.01, 22.084], [1.445, 2.492, 19.825], [4.917, 5.24, 22.086], [4.916, 9.119, 23.559], [8.416, -0.01, 22.086], [6.667, 3.824, 21.603], [9.917, 2.094, 18.241], [3.094, 9.27, 19.479], [1.415, 9.12, 23.557], [1.189, 1.12, 16.01], [8.373, 4.753, 19.909], [3.167, 9.074, 21.602], [10.167, 2.575, 23.187], [1.877, 6.57, 18.413], [1.416, 5.24, 22.086], [1.416, 6.679, 23.611], [1.588, 9.009, 15.282], [1.326, 6.512, 16.383], [10.023, 7.019, 13.253], [5.022, 6.383, 17.091], [9.957, 3.214, 13.142], [3.509, 1.704, 14.916], [4.158, 5.747, 14.931], [3.59, 7.988, 14.173], [2.244, 2.866, 17.549], [9.798, 9.889, 14.984], [5.682, 4.099, 11.617], [7.432, 9.602, 14.044], [1.372, 5.077, 19.829], [7.708, 7.144, 14.11], [1.572, 7.908, 19.88], [1.101, 4.254, 16.23], [9.868, 4.659, 17.802], [8.356, 2.815, 16.843], [3.199, 5.15, 17.856]]}, "notes_on_the_results": {"known_limit": "Where our DFT code holds a lanthanide's 4f shell in the core, it uses pslibrary's PAW files with an added f projector. That projector was set by agreement with VASP, so a repeat in VASP isn't wholly independent. "}, "run_times": ["melt and quench of 2 cells with the learned potential PET-MAD, 64 runs (162 atoms): 2,756 to 5,917 s each on 4 vCPUs (AMD EPYC, Intel Xeon).", "r²SCAN relaxation in our DFT code, 128 runs (162 atoms): 117 to 657 s each on 16 vCPUs (AMD EPYC, Intel Xeon).", "HSE06 single point in our DFT code, 3 runs (162 atoms): 577 to 1,061 s each on 16 vCPUs (AMD EPYC, Intel Xeon)."]}